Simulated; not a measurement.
{"property": "cleavage", "host": "TiSi2", "host_structure": "C49", "plane": "(0 1 1)", "series": ["The cleavage of C49 TiSi2", "The cleavage of C49 crystals on (0 1 1)"], "definition": "The work of separation is the energy to part the crystal at a cut, per unit area, and so is the sum of the two new faces' energies. The rigid one moves the two sides apart with no atom relaxed, and the traction is its slope with the opening. The cut is the one with the lowest relaxed work that was found in the plane's own cell, and the lowest work also counts any wider cell that was searched. Griffith's toughness is the stress intensity at which a sharp mode-I crack on this plane releases the lowest work, by anisotropic elasticity in plane strain. It is given as a range over the directions of the crack's front. It leaves out lattice trapping and plastic flow, so a ductile metal's real toughness is far higher. The z axis is the plane's normal, so a slab's upper face is (0 1 1).", "method": "r²SCAN in VASP 6.6.1 (a patched build), on 54 atoms that are 15.5 Å thick, in a cell of 3.53 × 13.99 Å, with about 12.5 Å of vacuum once they're apart. The learned potential PET-MAD ranked 21 cuts of the plane's own cell, and searched the lowest for other forms, in 158 relaxations from shakes and bursts of heat. No wider cell was searched. r²SCAN then relaxed the starts that are listed, and every value and structure here is DFT's. No atom was added or removed, and a reconstruction of a longer period would be missed. Proposed forms in which a layer peels off were left out, since in a metastable crystal they begin another phase. So were clean faces on which the search's heat or hard shakes had put an atom on another element's site, or sunk one metal below another, which takes diffusion. The slab's middle, with 14 of its atoms, was held as in the crystal. The rest was relaxed on 10 k-points, and the energy is on 32 k-points, with Methfessel–Paxton smearing of 0.2 eV and, where its faces differ, a dipole correction. A relaxation had that only if the slab has a gap and its two vacuum levels differ by over 1 eV. The closed cell has the same points in the plane, and its cut was opened by lengthening its third vector, with fewer points along that as it opens, which can move the curve's tail by up to 3% of the work. All values are from plane waves to 600 eV and the PAW datasets Ti_sv_GW and Si. Stresses were corrected for the basis's Pulay stress. Moments, parallel on each face, were tried on any d elements among the atoms that lose bonds. A magnetic state is given if it's over 4 meV lower, so where moments are just setting in, a traction can be too high by a few per cent of the peak. PBEsol, RPBE and r²SCAN+rVV10 repeated the key energies, and the traction at r²SCAN's peak, as single points on its structures, strained to their own lattices, but for r²SCAN+rVV10, which is on r²SCAN's. The other functionals had the starting moments of r²SCAN's magnetic states, and tried no others. Bader's charges are from critic2. Neighbours are listed out to 3.06 Å, or to 1.22 times the nearest one's distance if that is more, and gaps are those on the k-mesh. There is no spin–orbit coupling, zero-point motion or temperature.", "known_errors": "The main method missed its check against published measurements, most of them taken from abstracts or at second hand: Griffith's toughness was off by 64% (1.3 MPa√m) at the median of 12 measured planes of metallic crystals, and too low in 9, as plastic flow adds to the real one, and the order was right in 60% of the pairs whose measurements differ by over 30%. The plane of lowest toughness was one that is seen to cleave most readily in 36 of 47 crystals. In a sample of planes, a finer k-mesh or a thicker slab moved the work by under 1%, but by 3% where a face reconstructs deeply. Single points in a second code, our DFT code, on the same structures gave most works within 2%, and all within about 4%. With dispersion a slab still attracts its images: twice the vacuum raised such functionals' works by up to 0.013 J/m², which is 3% of a layered crystal's. A harder search of the wider cells was then added wherever a wider form competes, except in metallic elements, but such a plane may have a still lower one. The traction is that of the cut of the lowest rigid work, and on the learned potential another cut's peak is over 10% lower in 4% of planes.", "rigid_work_of_separation_J_per_m2": {"r2SCAN": 3.7, "PBEsol": 4.01, "RPBE": 3.16, "r2SCAN+rVV10": 4.17}, "relaxed_work_of_separation_J_per_m2": {"r2SCAN": 3.38, "PBEsol": 3.76, "RPBE": 2.88, "r2SCAN+rVV10": 3.85}, "agreement_on_the_lowest_work": "The methods span 0.97 J/m², or 28% of their mean size.", "peak_traction_GPa": {"r2SCAN": 33.7, "PBEsol": 34.2, "RPBE": 29.8, "r2SCAN+rVV10": 34.5}, "agreement_on_the_traction": "The methods span 4.7 GPa, or 14% of their mean size.", "opening_at_the_peak_r2SCAN_ang": 0.6, "Griffith_toughness_r2SCAN_MPa_sqrt_m": [0.99, 1.02], "stiffness_along_the_normal_r2SCAN_GPa": 326, "cut": {"bonds_broken_in_the_cell": "2 Si–Si of 2.38 Å, 4 Si–Si of 2.51 Å, 8 Ti–Si of 2.58 Å, 4 Ti–Si of 2.66 Å", "outermost_atoms": "1 Si on both faces", "shape": "the sides interlock by 0.40 Å", "bonds_broken_per_nm2": 36.5, "rigid_work_per_broken_bond_r2SCAN_eV": 0.63}, "perfect_crystal_r2SCAN": {"space_group": "Cmcm (63)", "conventional_cell_to_which_the_indices_refer": {"a_ang": 3.526, "b_ang": 13.524, "c_ang": 3.565}, "atoms": [{"element": "Ti", "neighbours_ang": "4 Si at 2.580, 4 Si at 2.661, 2 Si at 2.806", "bader_charge_e": 1.2}, {"element": "Si", "neighbours_ang": "2 Si at 2.378, 4 Ti at 2.580, 2 Ti at 2.806", "bader_charge_e": -0.75}, {"element": "Si", "neighbours_ang": "4 Si at 2.507, 4 Ti at 2.661", "bader_charge_e": -0.46}]}, "rigid_opening_r2SCAN": {"columns": ["opening_ang", "energy_J_per_m2", "traction_GPa"], "rows": ["0 | 0.0 | 0.06", "0.15 | 0.135 | 16.7", "0.3 | 0.469 | 27.0", "0.45 | 0.92 | 32.4", "0.6 | 1.42 | 33.7", "0.8 | 2.064 | 29.0", "1.05 | 2.648 | 17.9", "1.4 | 3.092 | 8.66", "1.9 | 3.37 | 3.44", "2.6 | 3.534 | 1.6", "3.6 | 3.638 | 0.64", "apart | 3.699 | –"]}, "starts_on_the_coarser_mesh_r2SCAN": [{"start": "the rigid cut", "cut": {"bonds_broken_in_the_cell": "2 Si–Si of 2.38 Å, 4 Si–Si of 2.51 Å, 8 Ti–Si of 2.58 Å, 4 Ti–Si of 2.66 Å", "outermost_atoms": "1 Si on both faces", "shape": "it shares one atomic plane's atoms between the sides"}, "work_J_per_m2": 3.42}, {"start": "the rigid cut", "work_J_per_m2": 3.38, "ended": "as the one given"}, {"start": "the rigid cut", "cut": {"bonds_broken_in_the_cell": "2 Si–Si of 2.38 Å, 4 Si–Si of 2.51 Å, 8 Ti–Si of 2.58 Å, 6 Ti–Si of 2.66 Å", "outermost_atoms": "1 Si on both faces", "shape": "the sides interlock by 1.06 Å"}, "work_J_per_m2": 3.63}, {"start": "the potential's lowest", "cut": {"bonds_broken_in_the_cell": "2 Si–Si of 2.38 Å, 4 Si–Si of 2.51 Å, 8 Ti–Si of 2.58 Å, 6 Ti–Si of 2.66 Å", "outermost_atoms": "1 Si on both faces", "shape": "the sides interlock by 1.06 Å"}, "work_J_per_m2": 3.47}, {"start": "a shake of the best", "work_J_per_m2": 3.38}], "relaxed_slab_r2SCAN": {"work_function_eV": 4.63, "outermost_atoms_of_either_face": [{"element": "Si", "depth_ang": 0.0, "moved_outwards_ang": 0.0, "moved_sideways_ang": 0.27, "neighbours_ang": "1 Si at 2.319, 2 Ti at 2.605, 2 Ti at 2.681", "bader_charge_e": -0.65}, {"element": "Ti", "depth_ang": 0.66, "moved_outwards_ang": -0.11, "moved_sideways_ang": 0.04, "neighbours_ang": "2 Si at 2.547, 1 Si at 2.577, 2 Si at 2.605, 2 Si at 2.660", "bader_charge_e": 1.24}, {"element": "Si", "depth_ang": 1.03, "moved_outwards_ang": 0.03, "moved_sideways_ang": 0.09, "neighbours_ang": "2 Si at 2.436, 1 Ti at 2.638, 2 Ti at 2.774", "bader_charge_e": -0.41}, {"element": "Si", "depth_ang": 1.08, "moved_outwards_ang": -0.02, "moved_sideways_ang": 0.02, "neighbours_ang": "2 Si at 2.452, 2 Ti at 2.660, 1 Ti at 2.671", "bader_charge_e": -0.47}, {"element": "Ti", "depth_ang": 1.58, "moved_outwards_ang": -0.01, "moved_sideways_ang": 0.06, "neighbours_ang": "2 Si at 2.551, 1 Si at 2.655, 2 Si at 2.681, 2 Si at 2.756, 2 Si at 2.774", "bader_charge_e": 1.27}], "structure": {"cell_ang": [[3.526, 0.0, 0.0], [0.0, 13.986, 0.0], [0.0, 0.0, 28.4]], "atoms_ang": ["Ti -3.526 1.975 7.831", "Si -1.763 0.719 6.251", "Si -1.763 -0.055 8.437", "Ti 0.000 -1.081 6.913", "Si -1.763 4.045 7.279", "Si -1.763 -3.030 7.332", "Ti -1.763 -4.549 9.528", "Si 0.000 -5.727 7.909", "Si 0.000 -6.555 10.088", "Ti 1.763 -7.639 8.566", "Si 0.000 -2.613 8.985", "Si 0.000 -9.590 8.924", "Ti 0.000 -11.042 11.289", "Si 1.763 -12.001 9.676", "Si 1.763 -13.126 11.809", "Ti 3.526 -14.203 10.290", "Si 1.763 -9.115 10.735", "Si 1.763 -16.136 10.756", "Ti 1.763 -17.584 12.989", "Si 3.526 -18.605 11.420", "Si 3.526 -19.695 13.546", "Ti 5.289 -20.733 11.978", "Si 3.526 -15.661 12.482", "Si 3.526 -22.662 12.484", "Ti 3.526 -24.122 14.713", "Si 5.289 -25.166 13.145", "Si 5.289 -26.234 15.269", "Ti 7.052 -27.277 13.701", "Si 5.289 -22.199 14.206", "Si 5.289 -29.200 14.208", "Ti 5.289 -30.667 16.436", "Si 7.052 -31.704 14.868", "Si 7.052 -32.794 16.994", "Ti 8.815 -33.816 15.425", "Si 7.052 -28.738 15.930", "Si 7.052 -35.739 15.932", "Ti 7.052 -37.196 18.125", "Si 8.815 -38.273 16.606", "Si 8.815 -39.399 18.738", "Ti 10.577 -40.357 17.125", "Si 8.815 -35.263 17.658", "Si 8.815 -42.284 17.679", "Ti 8.815 -43.761 19.848", "Si 10.577 -44.844 18.326", "Si 10.577 -45.672 20.505", "Ti 12.340 -46.850 18.886", "Si 10.577 -41.809 19.490", "Si 10.577 -48.786 19.429", "Ti 10.577 -50.318 21.501", "Si 12.340 -51.345 19.977", "Si 12.340 -52.118 22.163", "Ti 14.103 -53.375 20.583", "Si 12.340 -48.370 21.083", "Si 12.340 -55.444 21.135"]}}, "run_times": ["r²SCAN relaxation of the crystal, in VASP (6 atoms): 825 s on 32 vCPUs (AMD EPYC).", "a search of cuts and their faces on the learned potential PET-MAD (54 atoms): 588 s on 16 vCPUs (AMD EPYC).", "r²SCAN relaxation of a slab, in VASP, 4 runs (54 atoms): 2,863 to 5,896 s each on 32 vCPUs (AMD EPYC).", "r²SCAN trial of moments, in VASP, 2 runs (54 atoms): 2,418 to 3,414 s each on 32 vCPUs (AMD EPYC).", "r²SCAN relaxation of a slab, from a shake, in VASP (54 atoms): 2,652 s on 32 vCPUs (Intel Xeon).", "r²SCAN single point of a slab, in VASP, 5 runs (54 atoms): 898 to 4,479 s each on 32 vCPUs (AMD EPYC, Intel Xeon).", "r²SCAN single point of the closed cell, in VASP (54 atoms): 2,704 s on 32 vCPUs (Intel Xeon).", "r²SCAN single point of a partly opened cut, in VASP, 10 runs (54 atoms): 1,356 to 2,887 s each on 32 vCPUs (AMD EPYC, Intel Xeon).", "PBEsol relaxation of the crystal, in VASP (6 atoms): 155 s on 32 vCPUs (AMD EPYC).", "PBEsol single point of the closed cell, in VASP (54 atoms): 912 s on 32 vCPUs (AMD EPYC).", "PBEsol single point of a slab, in VASP, 2 runs (54 atoms): 1,953 to 2,430 s each on 32 vCPUs (Intel Xeon).", "PBEsol single point of a partly opened cut, in VASP (54 atoms): 1,758 s on 32 vCPUs (AMD EPYC).", "RPBE relaxation of the crystal, in VASP (6 atoms): 186 s on 32 vCPUs (Intel Xeon).", "RPBE single point of the closed cell, in VASP (54 atoms): 1,207 s on 32 vCPUs (AMD EPYC).", "RPBE single point of a slab, in VASP, 2 runs (54 atoms): 1,925 to 2,258 s each on 32 vCPUs (AMD EPYC, Intel Xeon).", "RPBE single point of a partly opened cut, in VASP (54 atoms): 1,006 s on 32 vCPUs (AMD EPYC).", "r²SCAN+rVV10 single point of the closed cell, in VASP (54 atoms): 1,988 s on 32 vCPUs (AMD EPYC).", "r²SCAN+rVV10 single point of a slab, in VASP, 2 runs (54 atoms): 2,876 to 5,153 s each on 32 vCPUs (AMD EPYC).", "r²SCAN+rVV10 single point of a partly opened cut, in VASP (54 atoms): 1,546 s on 32 vCPUs (AMD EPYC).", "r²SCAN phonons and stiffness of the unstrained crystal, in VASP (36 atoms): 14,177 s on 32 vCPUs (AMD EPYC)."]}